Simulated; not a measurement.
{"formula": "Cs2BaCo2O6", "space_group": "C2/m", "property": "magnetic ground state among collinear orders", "method": {"name": "r²SCAN+U (U = 2.3 eV on Co)", "program": "dft", "known_error": "On oxides and halides with a U in our tests, it told rightly whether a magnet has a net moment or is an antiferromagnet in 158 of 184, missed measured ordered moments by 0.3 μB on average, and gave an order to 10 of 11 that really have none. Its competing phases and elements may have used any of our builds. Put on one zero, their energies agreed within 0.13 meV per atom in nine of ten, but about one magnetic run in fifty ended in another state."}, "notes": ["The moments are spins alone, and a site's is that within a sphere whose radius is about 0.4 of its atom's shortest bond.", "A label such as O1 counts that element's sites, in the structure's order.", "In our tests on oxides, the gap in r²SCAN with a U missed measured ones by 0.5 eV on average, and was about as often too wide as too narrow."], "caution": "Some of these results are doubtful; see the notes after them.", "values": {"magnetic_order": "antiferromagnetic", "kind_of_order_is_decided_in_this_method": true, "net_moment_μB_per_formula_unit": 0.0, "site_moments_μB": {"Co": [2.01, -2.01], "O1": [0.22, -0.22], "O2": [0.21, -0.21]}, "list_of_orders": [{"order": "the ground state's order (spins opposed in all of the Co–Co pairs at 3.36 Å, all at 5.01 Å and all at 5.10 Å)", "energy_meV_per_magnetic_atom": -5.0}, {"order": "spins opposed in all of the Co–Co pairs at 3.36 Å, half at 5.01 Å and none at 5.10 Å", "energy_meV_per_magnetic_atom": -4.4}, {"order": "spins opposed in all of the Co–Co pairs at 3.36 Å, none at 5.01 Å and all at 5.10 Å", "energy_meV_per_magnetic_atom": -4.3}, {"order": "spins opposed in all of the Co–Co pairs at 3.36 Å, all at 5.01 Å and none at 5.10 Å", "energy_meV_per_magnetic_atom": -2.9}, {"order": "parallel spins", "energy_meV_per_magnetic_atom": 0}]}, "structure": {"cell": {"a": 11.218, "b": 6.24, "c": 7.764, "beta": 118.53}, "sites": [["Cs", "4i", 0.2112, 0, 0.6258], ["Ba", "2a", 0, 0, 0], ["Co", "4i", 0.4165, 0, 0.2536], ["O", "4i", 0.2639, 0, 0.2474], ["O", "8j", 0.0055, 0.2826, 0.258]], "relaxed_in": "r²SCAN+U (U = 2.3 eV on Co)", "starting_structure": "a calculated one from the Alexandria database"}, "ground_state": {"method": "r²SCAN+U", "program": "dft", "energy_above_hull_meV_per_atom": 148}, "notes_on_the_results": {"notes": ["By their coarse meshes of k-points, the list's energies can be several meV off.", "Spins are opposed in all of the Co–Co pairs at 3.36 Å. The spins form alternating (001) layers, 3.5 Å apart.", "This is the lowest state found from 13 collinear starts. The list's distances and energies, per Co, are from rougher runs with fewer k-points, on the structure relaxed from parallel spins. With the full k-points, and relaxed only where that promised a gain, this state lies 5.0 meV per Co below parallel spins. Relaxing this order promised next to no gain, so its structure is the one to which the parallel start relaxed. The list leaves out further states, from −2.7 up.", "The electrons with a U may settle in several states, and this is the lowest that a search found in this cell."]}}